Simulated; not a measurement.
{"formula": "Mg3Rh2Au", "space_group": "P4/mmm", "property": "optical response and colour of a metal", "method": {"name": "r²SCAN", "program": "dft", "known_error": "In our tests on 21 metals, its reflectance near 633 nm missed the measured one by 4 percentage points in the median, but by 19 to 28 in copper, TiN and AuAl₂, and in an earlier test by 38 in VN."}, "notes": ["The spectrum is that of independent particles, without local fields or spin–orbit coupling. The free electrons' damping isn't calculated, but taken as 0.1 eV. The transitions between bands are smeared by 0.1 eV, and their lifetimes, which would smooth peaks and dips, are left out.", "A reflectance is a flat surface's at normal incidence, and the colour is that of its mirror reflection in daylight. They and ε are means over polarisations. The film is free-standing and has that mean ε, and the sunlight is AM1.5G. The sphere is far smaller than the wavelength, and a value for a range is a mean over photon energy.", "The lowest plasmon is taken as the first energy at which ε₁ rises through zero with an ε₂ under 2, or under 5 if that zero is sharp. The strongest peak of energy loss can lie far higher. Over 8 eV ε₁ often grazes zero, so the plasmon can be many eV wide, and another zero could have counted. Its energy hasn't been tested against measurement."], "structure": {"cell": {"a": 3.186, "c": 9.181}, "sites": [["Mg", "1a", 0, 0, 0], ["Mg", "2g", 0, 0, 0.318], ["Rh", "2h", 0.5, 0.5, 0.1646], ["Au", "1d", 0.5, 0.5, 0.5]], "relaxed_in": "r²SCAN", "starting_structure": "a calculated one from the Open Quantum Materials Database"}, "values": {"unscreened_plasma_energy_of_free_electrons_eV": 5.32, "least_unscreened_plasma_energy_over_polarisations_eV": 5.14, "polarisation_of_plasmon_and_onset": "none, as they are those of the mean ε", "lowest_plasmon_eV": 14.72, "interband_onset_eV": null, "reflectance_percent": {"450 nm": 57, "550 nm": 63, "633 nm": 67, "650 nm": 67}, "permittivity_at_633_nm": {"ε1": -12, "ε2": 17}, "interband_ε2": {"0.5 eV": 51, "0.75 eV": 55, "1 eV": 36, "1.25 eV": 35, "1.5 eV": 26, "2 eV": 16, "3 eV": 8.8, "5 eV": 4.3}, "plasmonic_quality_−ε1/ε2_at_633_nm": 0.67, "colour_CIELAB": {"L*": 84, "a*": 1, "b*": 5, "C*": 5}, "sunlight_absorbed_by_an_opaque_piece_percent": 32, "daylight_through_a_10_nm_film_percent": 28, "width_of_hyperbolic_range_eV": 0.0, "absorption_of_a_small_sphere_in_water_um2_per_um3": {"400 to 700 nm": 21, "700 to 1350 nm": 4.2}, "mean_interband_ε2_from_800_to_2500_nm": 40}, "ground_state": {"method": "r²SCAN", "program": "dft", "energy_above_hull_meV_per_atom": 20, "magnetic_order": "none"}, "notes_on_the_results": {"notes": ["The free electrons' plasma energy is 5.32 eV (5.1 across c and 5.7 along c). The mean ε₁ first rises through zero at 6.61 eV, but with an ε₂ of 2.6 that is too damped to count as a plasmon. With such a loss a zero counts only if its width is under a fifth of its energy, and this one's width is 3.00 eV. The lowest zero that is sharp, or has little loss, is the plasmon at 14.72 eV.", "The mean ε₂ of the transitions between bands is already over 1 at 0.3 eV, the lowest energy that is looked at, so no onset is given. A clear window, in which it stays under 1 just above the plasmon, is looked for only where the plasmon lies under 5 eV.", "The absorption of a small sphere of it in water has no strong, clear peak between 0.5 and 5 eV, but rises to 116 μm² per μm³ by 5 eV. The sphere's plasmon needs ε₁ near −3.5 and a small ε₂.", "From 3.51 eV to 3.89 eV, ε₁ is negative for one polarisation and positive for another, and that is the widest of several such stretches. But to count as hyperbolic it has to be larger in size than ε₂ in both, and no such range is 0.05 eV wide. Within that stretch it comes nearest at 3.60 eV, where ε is −4.1 + 6.9i across c and 0.92 + 7.1i along c.", "The remaining notes are on the crystal's structure and ground state.", "The crystal lies 20 meV per atom above another structure of this formula, one from Alexandria in space group Cmmm."]}, "run_times": {"this_property": ["r²SCAN single point with independent-particle optics (6 atoms, 600 k-points, 300-point k-mesh for the optics, 82 bands, k·p interpolation between the k-points): 36 s on 4 vCPUs (AMD EPYC)."]}}